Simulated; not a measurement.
{"formula": "Na2Li5Sn4", "space_group": "R-3m", "property": "Bader charges", "method": {"name": "r²SCAN, with Bader's analysis of the density", "program": "our DFT code", "known_error": "In our tests on over 100 crystals, our DFT code's and VASP's mean charges of an element differed by 0.01 e in the median, and by about 0.3 e at most, in perchlorates, where our DFT code's match a calculation with all the electrons."}, "notes": ["Sites are numbered by element in the order of the structure's list, and are given only where an element's atoms differ by 0.05 e or more.", "A Bader charge is not an oxidation state: in a salt it's usually smaller, and in an alloy it also counts how the atoms share the space.", "Our own script averages the atoms' charges, and gives any maximum of the density on a bond between two like atoms of a non-metal or metalloid to those atoms.", "Electrons between the atoms, as in an electride, count as an atom's unless the density has a maximum there.", "The values leave out spin–orbit coupling."], "caution": "The crystal's structure or ground state is in some doubt; see the notes after the results.", "structure": {"cell": {"a": 4.922, "c": 73.059}, "sites": [["Na", "6c", 0, 0, 0.0462], ["Na", "6c", 0, 0, 0.244], ["Li", "6c", 0, 0, 0.2018], ["Li", "6c", 0, 0, 0.2852], ["Li", "6c", 0, 0, 0.323], ["Li", "6c", 0, 0, 0.4399], ["Li", "6c", 0, 0, 0.477], ["Sn", "6c", 0, 0, 0.1198], ["Sn", "6c", 0, 0, 0.1594], ["Sn", "6c", 0, 0, 0.3616], ["Sn", "6c", 0, 0, 0.3996]], "relaxed_in": "r²SCAN", "starting_structure": "a measured one from the Crystallography Open Database"}, "values": {"mean_charges_e": {"Na": 0.78, "Li": 0.86, "Sn": -1.46}, "charges_of_unlike_sites_e": {"Sn1": -1.97, "Sn2": -0.72, "Sn3": -1.68, "Sn4": -1.48}, "mean_basin_volumes_Å3": {"Na": 10.3, "Li": 4.4, "Sn": 53.2}}, "ground_state": {"method": "r²SCAN", "program": "our DFT code", "energy_above_hull_meV_per_atom": 88, "magnetic_order": "none"}, "notes_on_the_results": {"notes": ["The remaining notes are on the crystal's structure and ground state.", "The crystal's relaxation moved far from the starting structure.", "Its volume ends 11% larger than in the measured structure from which it began, which is beyond the usual error."]}, "run_times": {"this_property": ["Our DFT code, r²SCAN single point with Bader charges (22 atoms, 200 k-points): 16 s on 16 vCPUs (AMD EPYC)."]}}